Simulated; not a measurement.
{"formula": "Ti10FeSb5", "space_group": "I422", "property": "relaxed structure and formation energy", "method": {"name": "r²SCAN", "program": "dft", "known_error": "On magnetic metals in our tests, it missed measured formation enthalpies by 0.08 eV per atom and volumes by 2% on average. Its competing phases and elements may have used any of our builds. Put on one zero, their energies agreed within 0.13 meV per atom in nine of ten, but about one magnetic run in fifty ended in another state."}, "notes": ["A learned potential took the relaxation's first steps, and DFT finished it. No distortion of lower symmetry was looked for, except any that an order of spins or orbitals brings, so the crystal may be unstable against one.", "The values with spin–orbit coupling rest on a further run, with no atom moved and the spins started along c. All the others leave it out.", "The hull is built from a list of measured and predicted phases of these elements, in the same method. Most of those were relaxed by a learned potential and then loosely by DFT, which in a few left the potential's cell as it was.", "In our tests the cohesive energies of 22 transition metals missed by 0.4 eV per atom on average, and a compound carries its elements' errors in proportion.", "The states at the Fermi level are averaged over about 0.1 eV.", "A label such as Ti1 counts that element's sites, in the structure's order.", "The formation energy is relative to ω-Ti (lower in r²SCAN than its usual form), ferromagnetic bcc Fe and rhombohedral Sb.", "Our list of phases has no other structure of this formula, so none was compared.", "The relaxed crystal is itself among the listed phases, one from the Materials Project.", "r²SCAN puts the magnetic metals Cr, Fe and Co too low in energy beside many of their compounds, so one that has been made can seem unstable, most of all where that element is among its competing phases. In our tests, the formation energies of CoSb, Co₂P, Zr₂Co, HfCo₂, FeGe, FeSi and Cr₃Si lay about 0.1 to 0.2 eV per atom above measured ones, but those of Pt's alloys with Cr or Fe (CrPt₃, FePt, FePt₃ and Fe₃Pt) lay about as far below.", "r²SCAN can give a metal moments that are too large, or that the real one lacks, and can choose the wrong order."], "values": {"formation_energy_eV_per_atom": -0.528, "energy_above_hull_meV_per_atom": 0, "cohesive_energy_eV_per_atom": 4.54, "band_gap_eV": 0.0, "states_at_fermi_level_per_eV_per_atom": 0.74, "unenhanced_sommerfeld_coefficient_mJ_per_K2_per_mol_of_atoms": 1.75, "density_g_per_cm3": 6.62, "volume_Å3_per_atom": 17.92, "magnetic_order": "antiferromagnetic", "kind_of_order_is_decided_in_this_method": true, "net_moment_μB_per_formula_unit": 0.0, "formation_energy_with_spin_orbit_eV_per_atom": -0.527, "band_gap_with_spin_orbit_eV": 0.0, "states_at_fermi_level_with_spin_orbit_per_eV_per_atom": 0.74, "dimensions_of_bonding": 3, "is_polar": false, "nearest_neighbours_Å": {"Fe–Sb": 2.62, "Ti–Ti": 2.62, "Ti–Fe": 2.73, "Ti–Sb": 2.75}, "neighbours": {"Ti1": "10 Ti (2 at 2.62, 4 at 3.30 and 4 at 3.34 Å) and 4 Sb at 2.75 Å", "Ti2": "1 Fe at 2.73 Å, 5 Sb at 2.78 to 3.09 Å and 9 Ti at 2.97 to 3.45 Å", "Fe": "2 Sb at 2.62 Å and 8 Ti at 2.73 Å", "Sb1": "2 Fe at 2.62 Å and 8 Ti at 2.78 Å", "Sb2": "10 Ti at 2.75 to 3.09 Å"}, "shortest_distances_of_other_pairs_Å": {"Sb–Sb": 3.67}, "lowest_mixture_of_other_formulas": [{"formula": "Ti2Sb", "space_group": "Cmce", "share_of_atoms": 0.656, "formation_energy_eV_per_atom": -0.551, "structure_is_from": "our own calculations"}, {"formula": "Ti5Sb3", "space_group": "Pnma", "share_of_atoms": 0.25, "formation_energy_eV_per_atom": -0.562, "structure_is_from": "the Materials Project"}, {"formula": "TiFe2", "space_group": "Fd-3m", "share_of_atoms": 0.094, "formation_energy_eV_per_atom": -0.218, "structure_is_by_analogy": true}], "energy_above_that_mixture_meV_per_atom": -6}, "structure": {"cell": {"a": 10.464, "c": 5.237}, "sites": [["Ti", "4c", 0, 0.5, 0], ["Ti", "16k", 0.0756, 0.2186, 0.2395], ["Fe", "2a", 0, 0, 0], ["Sb", "2b", 0, 0, 0.5], ["Sb", "8j", 0.1634, 0.6634, 0.25]], "relaxed_in": "r²SCAN", "before_relaxation": {"source": "a calculated one from the Materials Project", "space_group": "I422", "cell": {"a": 10.502, "c": 5.222}, "sites": [["Ti", "4c", 0, 0.5, 0], ["Ti", "16k", 0.0748, 0.2165, 0.2391], ["Fe", "2a", 0, 0, 0], ["Sb", "2b", 0, 0, 0.5], ["Sb", "8j", 0.1639, 0.6639, 0.25]]}}, "notes_on_the_results": {"notes": ["The TiFe₂ in the mixture lies 7 meV per atom below a measured form, which is in space group P6_3/mmc (COD 1539904)."]}, "run_times": {"relaxation_and_ground_state": ["The learned potential PET-OMat, first guess at the structure, which DFT may not use (16 atoms): 7 s on 4 vCPUs (AMD EPYC).", "r²SCAN single point, 7 runs: from 32 s (16 atoms, 192 k-points, spin-polarised, light settings) to 5.2 min (32 atoms, 80 k-points, spin-polarised, light settings) on 4 vCPUs, summing to 16 min.", "r²SCAN single point, 2 runs (32 atoms, spin-polarised): 5 s (96 k-points, light settings) and 7 s (160 k-points) on one H100 GPU.", "r²SCAN relaxation (16 atoms, 160 k-points, spin-polarised, 5 steps): 4.3 min on 4 vCPUs (Intel Xeon Platinum 8259CL).", "r²SCAN single point (64 atoms, 48 k-points, spin-polarised, light settings): 26 s on one H100 GPU.", "r²SCAN single point with band energies (32 atoms, 160 k-points, bands at 99 k-points, spin-polarised): 3.9 min on 16 vCPUs (AMD EPYC).", "r²SCAN single point with density of states (32 atoms, 48 k-points, 384-point k-mesh for the density of states, spin-polarised): 6 s on one H100 GPU.", "r²SCAN+SOC single point with density of states (32 atoms, 48 k-points, 384-point k-mesh for the density of states): 84 s on one H100 GPU.", "Together these used 2.4 vCPU-hours and 2.1 min of an H100."]}}